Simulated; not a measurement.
{"formula": "PmSnSbO6", "space_group": "P-31c", "property": "effective masses", "method": {"name": "r²SCAN without spin–orbit coupling or phonons, as the bare bands' conductivity masses, averaged over each edge's carriers at 300 K", "program": "Our DFT code and BoltzTraP2 26.3.1"}, "notes": ["A carrier's mass is the harmonic mean over directions.", "The distance to the next band is the least at one k-point, among the states within 0.1 eV of the edge.", "Real 4f levels, which are left out, can lie within the gap, and then take the place of a band edge.", "Coordinates of k are in the reciprocal axes of the conventional cell.", "The remaining notes are on the crystal's structure and ground state.", "Pm is calculated as trivalent, with its 4f electrons held in the core, so their moment and levels are left out. Its PAW file is pslibrary's, regenerated with an added f projector that was set by agreement with VASP.", "The gap in r²SCAN is usually too narrow, but the 4f levels that are left out, above all Pr's and Tb's, can really lie inside a wide gap, and make the real one narrower still.", "The ground state's values with spin–orbit coupling are our DFT code's without it, plus the changes that VASP finds in r²SCAN, since our DFT code can't add it with our PAW files that hold 4f electrons in the core."], "caution": "Some of these results are doubtful; see the notes after them.", "values": {"electron_mass_mₑ": 0.4, "electron_masses_by_direction_mₑ": {"in the ab plane": 0.38, "along c": 0.47}, "electron_density_of_states_mass_mₑ": 0.4, "effective_density_of_conduction_states_at_300_K_per_cm3": 6.2e+18, "conduction_bottom_at": "Γ", "distance_to_the_next_conduction_band_eV": 1.14, "hole_mass_mₑ": 5.7, "hole_masses_by_direction_mₑ": {"in the ab plane": 7.7, "along c": 3.7}, "hole_density_of_states_mass_mₑ": 13, "effective_density_of_valence_states_at_300_K_per_cm3": 1.2e+21, "valence_top_at": "near k = (0.34, 0.31, 0.41)", "distance_to_the_next_valence_band_eV": 0.0}, "structure": {"cell": {"a": 5.322, "c": 10.08}, "sites": [["Pm", "2b", 0, 0, 0], ["Sn", "2c", "1/3", "2/3", 0.25], ["Sb", "2d", "2/3", "1/3", 0.25], ["O", "12i", 0.0107, 0.3682, 0.6403]], "relaxed_in": "r²SCAN", "starting_structure": "a calculated one from the Alexandria database"}, "ground_state": {"method": "r²SCAN", "program": "our DFT code", "energy_above_hull_meV_per_atom": 11, "magnetic_order_without_4f_moments": "none"}, "notes_on_the_results": {"on_the_method": {"known_error": "We have no test on bands as narrow as its holes', whose masses depend strongly on the functional, and whose real carriers often hop as small polarons."}}, "run_times": {"this_property": ["Our DFT code, r²SCAN single point with band energies, 2 runs (18 atoms, 48 k-points): 13 s (bands at 1 k-point) and 18 s (bands at 35 k-points) on 4 vCPUs (Intel Xeon).", "Our DFT code, r²SCAN single point with band energies, 4 runs (18 atoms, 48 k-points): from 16 s (bands at 211 k-points) to 77 s (bands at 320 k-points) on 16 vCPUs (Intel Xeon), summing to 2.7 min.", "BoltzTraP2, band interpolation and Boltzmann transport (18 atoms, 9 bands, 423 irreducible k-points): 6 s on 4 vCPUs (Intel Xeon).", "Together these used 46 vCPU-minutes."]}}